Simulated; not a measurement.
{"formula": "Na2PdPtIn4", "space_group": "Amm2", "property": "Bader charges", "method": {"name": "r²SCAN, with Bader's analysis of the density", "program": "our DFT code", "known_error": "In our tests on over 100 crystals, our DFT code's and VASP's mean charges of an element differed by 0.01 e in the median, and by about 0.3 e at most, in perchlorates, where our DFT code's match a calculation with all the electrons."}, "notes": ["Sites are numbered by element in the order of the structure's list, and are given only where an element's atoms differ by 0.05 e or more.", "A Bader charge is not an oxidation state: in a salt it's usually smaller, and in an alloy it also counts how the atoms share the space.", "Our own script averages the atoms' charges, and gives any maximum of the density on a bond between two like atoms of a non-metal or metalloid to those atoms.", "Electrons between the atoms, as in an electride, count as an atom's unless the density has a maximum there.", "The values leave out spin–orbit coupling."], "structure": {"cell": {"a": 7.96, "b": 4.264, "c": 10.363}, "sites": [["Na", "2a", 0, 0, 0], ["Na", "2b", 0.5, 0, 0.1297], ["Pd", "2a", 0, 0, 0.2828], ["Pt", "2b", 0.5, 0, 0.8463], ["In", "4c", 0.1991, 0, 0.7076], ["In", "4c", 0.3011, 0, 0.4205]], "relaxed_in": "r²SCAN", "starting_structure": "a calculated one from the Open Quantum Materials Database"}, "values": {"mean_charges_e": {"Na": 0.81, "Pd": -1.01, "Pt": -1.37, "In": 0.19}, "charges_of_unlike_sites_e": {"In1": 0.16, "In2": 0.22}, "mean_basin_volumes_Å3": {"Na": 9.3, "Pd": 25.5, "Pt": 28.8, "In": 25.7}}, "ground_state": {"method": "r²SCAN", "program": "our DFT code", "energy_above_hull_meV_per_atom": 5, "magnetic_order": "none"}, "run_times": {"this_property": ["Our DFT code, r²SCAN single point with Bader charges (8 atoms, 540 k-points): 61 s on 4 vCPUs (Intel Xeon)."]}}